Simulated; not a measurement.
{"formula": "MnPd5", "space_group": "P-62m", "property": "phonon-limited electrical resistivity", "method": {"name": "Harmonic phonons and their coupling to each spin's electrons by linear response in PBEsol, without spin–orbit coupling, and then the Boltzmann equation with the spins held in the ground state's order, whose result our own script scales to the converged plasma energies", "program": "dft", "known_error": "It leaves out magnons and disorder of the spins, and in our tests it gave 0.24 to 0.79 times the measured resistivities of seven magnets that are ordered at 300 K, and Fe's current a polarisation of 21%, against 77% measured in a film (arXiv:2412.20531). Those tests had a wider smearing, of Methfessel and Paxton's kind, than this run, whose Gaussian of 0.05 eV we haven't tested against measurements."}, "notes": ["Its metals are perfectly ordered here, and a real alloy of them may not be. The resistivity is the ordered model's. Scattering by disorder is left out, and can far outweigh the phonons', so the disordered alloy's may be many times higher.", "The mesh of phonons stands for a supercell 13 Å wide.", "Magnons and disorder of the spins are left out. They add to the resistivity and mix the two spins' currents, the more so the nearer the ordering temperature is, which isn't calculated here.", "A magnet's phonons are interpolated plainly, with no correction from the mesh for the Fermi surface, which can put λ a fifth or more off.", "These numbers are for spins that are held in order, which can itself make directions differ. If the real crystal orders only below 300 K, or not at all, then at 300 K its current isn't polarised, and any disordered moments may scatter more than the phonons do.", "It's in PBEsol since we don't run r²SCAN's linear response on magnets.", "The remaining notes are on the crystal's structure and ground state.", "r²SCAN can give a metal moments that are too large, or that the real one lacks, and can choose the wrong order."], "caution": "Some of these results are doubtful; see the notes after them.", "values": {"resistivity_300K_microohm_cm": 14, "resistivity_by_axis_300K_microohm_cm": {"a": 13, "c": 17}, "current_weighted_mean_free_path_300K_nm": null, "currents_spin_polarisation_towards_the_majority_percent": -4, "largest_size_of_that_polarisation_along_any_direction_percent": 11, "carriers_by_spin": {"majority": {"plasma_energy_eV": 3.5, "states_at_fermi_level_per_eV_per_atom": 1.02, "electron_phonon_coupling_lambda": 0.27, "transport_electron_phonon_coupling": 0.43}, "minority": {"plasma_energy_eV": 2.9, "states_at_fermi_level_per_eV_per_atom": 0.46, "electron_phonon_coupling_lambda": 0.26, "transport_electron_phonon_coupling": 0.26}}}, "structure": {"cell": {"a": 4.799, "c": 4.501}, "sites": [["Mn", "1a", 0, 0, 0], ["Pd", "2c", "1/3", "2/3", 0], ["Pd", "3g", 0.3333, 0, 0.5]], "relaxed_in": "r²SCAN", "starting_structure": "a calculated one from the Open Quantum Materials Database"}, "ground_state": {"method": "r²SCAN", "program": "dft", "energy_above_hull_meV_per_atom": 30, "magnetic_order": "ferromagnetic"}, "notes_on_the_results": {"notes": ["The values aren't for the structure given, but for the one to which it relaxes again in PBEsol, where its volume is 3.3% smaller. The moments within its atoms' spheres are 12% below the ground state's, and its net moment is 4.98 μB per formula unit, against the ground state's 5.60.", "The resistivity that is given without an axis is the inverse of the conductivity's mean over directions, any mean free path is a mean too, and each plasma energy a root mean square. The mean free path, weighted by the current, comes out at 13.7 nm, far over the 3.80 that λ_tr and the carriers' speeds give, so it isn't among the values. A few carriers with next to nowhere to scatter to probably swamp its mean, and may make the resistivity too low.", "The current is shared between the spins by Ziman's formula, as if only phonons scattered, and no collision flipped a spin. Its polarisation is then −4% in the mean over directions, and runs from −11% to +11% with the direction.", "Any mean free path isn't scaled to the converged plasma energies, and its convergence wasn't checked. With an eighth of the points on the mesh for the Fermi surface, the resistivity differs by up to 6%. For a spin that carries much of the current, the density of states on the mesh for the Fermi surface is 4% above the converged one, so λ is probably about as much too high. The phonons' own mesh wasn't refined. The phonons were calculated directly at none of the wavevectors that would double the primitive cell, so an instability there could be missed.", "The remaining notes are on the crystal's structure and ground state.", "The crystal lies 30 meV per atom above another structure of this formula, one built by analogy with a form of FePd₅, in space group Cmmm."]}, "run_times": {"this_property": ["PBEsol single point, 2 runs (6 atoms, spin-polarised): 9 s (5×5×5 k-mesh) and 30 s (11×11×11 k-mesh) on 4 vCPUs (Intel Xeon).", "PBEsol relaxation (6 atoms, 8×8×8 k-mesh, spin-polarised, 5 steps): 20 s on 4 vCPUs (Intel Xeon).", "PBEsol DFPT electron–phonon coupling with its ground state and Boltzmann resistivity (6 atoms, 9×9×9 k-mesh, 3×3×3 q-mesh, 18×18×18 fine k- and q-mesh, spin-polarised): 19 min on 60 vCPUs (Intel Xeon).", "Together these used 19 vCPU-hours."]}}